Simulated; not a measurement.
{"formula": "CrB2", "space_group": "P6/mmm", "property": "electric field gradients and quadrupole couplings", "method": {"name": "r²SCAN", "program": "dft", "known_error": "In our tests on 74 crystals, none a known magnet or with a U, 83 quadrupole couplings lay typically 10% from the measured ones, but small ones can be far off, and in four salts with nearly degenerate d orbitals Fe's Mössbauer splittings were mostly 1.6 to 3 times too large."}, "notes": ["The gradients are for atoms at rest. Vzz is the tensor's principal value of largest size. A coupling is the size of eQVzz/h, for the isotope's tabulated quadrupole moment Q (Stone, IAEA, INDC(NDS)-0833, 2021).", "The gradients are those of the magnetic state, whose order, uneven filling of the orbitals or slight distortion can give a site a gradient or an asymmetry that the structure's symmetry forbids. Where it makes a site's atoms differ, the largest is given. An NQR line leaves out the hyperfine field of that order, which would split it.", "The remaining notes are on the crystal's structure and ground state.", "A non-collinear magnetic order, of which none was calculated, may be lower.", "r²SCAN can give a metal moments that are too large, or that the real one lacks, and can choose the wrong order."], "caution": "Some of these results are doubtful; see the notes after them.", "structure": {"cell": {"a": 2.964, "c": 3.082}, "sites": [["Cr", "1a", 0, 0, 0], ["B", "2d", "1/3", "2/3", 0.5]], "relaxed_in": "r²SCAN", "starting_structure": "a measured one from the Crystallography Open Database"}, "values": {"sites": {"Cr": {"Vzz_1e21_V_per_m2": -2.0, "asymmetry": 0.02, "isotope": "53Cr", "quadrupole_coupling_size_MHz": 7.25, "highest_NQR_line_MHz": 3.62}, "B": {"Vzz_1e21_V_per_m2": 0.55, "asymmetry": 0.15, "Vzz_axis": "along c", "isotope": "11B", "quadrupole_coupling_size_MHz": 0.545, "highest_NQR_line_MHz": 0.273}}}, "measured": ["The measured quadrupole coupling of its B atoms is 0.57 MHz, for ¹¹B, at room temperature, by nuclear magnetic resonance, on a powder (Bastow et al., Solid State Nuclear Magnetic Resonance, 2026)."], "ground_state": {"method": "r²SCAN", "program": "dft", "energy_above_hull_meV_per_atom": 0, "magnetic_order": "antiferromagnetic"}, "notes_on_the_results": {"notes": ["By Löwdin's projections, B's p orbital along the axis of Vzz holds 0.89 electrons, and the two across it 0.88 each on average. These counts move charge from anions to cations, so they compare only between sites with like neighbours, and to about 0.03 electron. So small an imbalance says little about the gradient.", "At Cr, a coarser mesh of k-points may change the gradient by up to a quarter, or by 0.04 × 10²¹ V/m² where it is small.", "The remaining notes are on the crystal's structure and ground state.", "In its magnetic order, a distortion strains the crystal by up to 0.5%, which is averaged out in the structure that is given."]}, "run_times": {"this_property": ["r²SCAN single point with electric field gradients, 2 runs (6 atoms, spin-polarised): 13 s (3,780 k-points) and 24 s (7,904 k-points) on 16 vCPUs (Intel Xeon).", "r²SCAN single point (6 atoms, 1,848 k-points, spin-polarised): 11 s on 4 vCPUs (AMD EPYC).", "Together these used 11 vCPU-minutes."]}}